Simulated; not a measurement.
{"formula": "BaF2", "space_group": "Pnma", "property": "point defect", "of": {"defect": "O on F's site", "site": ["F", "4c", 0.3578, 0.25, 0.4308]}, "method": {"name": "DD-RSH-CAM supercell at one k-point, with the atoms held where r²SCAN left them after a search in PBEsol, and corrected for its size", "program": "VASP 6.6.1, with our DFT code for the band gap and the permittivities, and pydefect 0.10.1 for the correction", "known_error": "Four deep acceptors' levels were 0.4 to 1.2 eV deeper than measured."}, "notes": ["The remaining notes are on the crystal's structure and ground state.", "A real form can lie above another if it is made at high pressure or temperature. DFT can also misrank two forms, as r²SCAN puts rutile above anatase, and hcp Co above bcc.", "The gap of a halide in r²SCAN is typically 25 to 35% too narrow, by our tests."], "caution": "Some of these results are doubtful; see the notes after them.", "values": {"host_band_gap_eV": 12.54, "stable_charges": [3, 2, 1, 0, -1], "transition_levels": [{"charges": "+3/+2", "above_valence_band_eV": 0.98, "below_conduction_band_eV": 11.57}, {"charges": "+2/+1", "above_valence_band_eV": 3.05, "below_conduction_band_eV": 9.49}, {"charges": "+1/0", "above_valence_band_eV": 4.39, "below_conduction_band_eV": 8.16}, {"charges": "0/-1", "above_valence_band_eV": 7.17, "below_conduction_band_eV": 5.38}]}, "structure": {"cell": {"a": 6.692, "b": 4.042, "c": 7.929}, "sites": [["Ba", "4c", 0.2492, 0.25, 0.1161], ["F", "4c", 0.3578, 0.25, 0.4308], ["F", "4c", 0.4699, 0.25, 0.8305]], "relaxed_in": "r²SCAN", "starting_structure": "a calculated one from the Materials Project"}, "ground_state": {"method": "r²SCAN", "program": "our DFT code", "energy_above_hull_meV_per_atom": 20, "magnetic_order": "none"}, "notes_on_the_results": {"notes": ["Charges from +3 to −1 were calculated, in a supercell of 48 atoms whose images lie 10.4 Å apart. There, at one mean-value k-point, away from Γ, VASP relaxed 23 defect structures with PBEsol, and then, with r²SCAN, the best at each charge that the defect held. A relaxation stops, often at its first step in the second functional, once it is predicted to gain under 4 meV more in the first or 8 meV in the second, and that gain is counted. One that runs out of steps may have up to 50 meV left. The size correction (after Kumagai and Oba) uses a static permittivity of 10.1 to 11.3 by axis. Of two sites it is on the one that is lowest at a charge of −1, by 0.01 eV in PBEsol. Its other charges were started only there, and on another site its levels may differ.", "VASP then ran DD-RSH-CAM on five of the defect's structures and on the perfect cell, with the atoms held. Those are the states that were stable in r²SCAN or might become so, and the hybrid hasn't tested any other charge. The valence-band top is the perfect cell's highest level, moved by r²SCAN's step from its k-point to the true top, and the gap of 12.5 eV is DD-RSH-CAM's by our DFT code. DD-RSH-CAM's share of exact exchange falls from 100% at short range to 41% at long range, which is the inverse of the crystal's electronic permittivity, and is half way between at 0.3 Å.", "As the Fermi level rises through the gap, the defect's charge goes from +3 to +2, then +1, then 0, then −1. (+3/+2) lies 0.98 eV above the valence-band top and 11.57 eV below the conduction-band bottom. (+2/+1) lies 3.05 eV above the valence-band top and 9.49 eV below the conduction-band bottom. (+1/0) lies 4.39 eV above the valence-band top and 8.16 eV below the conduction-band bottom. (0/−1) lies 7.17 eV above the valence-band top and 5.38 eV below the conduction-band bottom.", "Counting from the valence-band top, the study from r²SCAN's energies, in HSE06's gap of 9.1 eV, has (+2/+1) at 1.22 eV; (+1/0) at 1.88 eV; (0/−1) at 4.17 eV. That puts (+2/+1) 7.90 eV, (+1/0) 7.24 eV and (0/−1) 4.95 eV below HSE06's conduction-band bottom.", "At a charge of −1, it has 4 Ba at 2.49 to 2.54 Å and 6 F at 3.08 to 3.21 Å, where F had 4 Ba at 2.60 to 2.65 Å and 6 F at 2.98 to 3.12 Å. At a charge of 0, with one unpaired electron and 95% of the atoms' spin on one O, it has 4 Ba at 2.61 to 2.69 Å and 6 F at 2.94 to 3.12 Å, where F had 4 Ba at 2.60 to 2.65 Å and 6 F at 2.98 to 3.12 Å. At a charge of +1, with two unpaired electrons and 88% of the atoms' spin on one O, it has 6 F at 2.22 to 3.21 Å and 3 Ba at 2.68 to 2.76 Å, where F had 4 Ba at 2.60 to 2.65 Å and 6 F at 2.98 to 3.12 Å (of which 1 Ba is now 3.10 Å away), and lies 0.4 Å off the site. At a charge of +2, with one unpaired electron and 82% of the atoms' spin on one O, it has 3 F at 1.45 to 2.32 Å, where F had 4 Ba at 2.60 to 2.65 Å and 6 F at 2.98 to 3.12 Å (of which 4 Ba are now 2.81 to 5.10 Å away and 4 F are now 4.50 to 4.74 Å away), and lies 2.3 Å off the site. At a charge of +3, it has 3 F at 1.52 to 1.75 Å, where F had 4 Ba at 2.60 to 2.65 Å and 6 F at 2.98 to 3.12 Å (of which 4 Ba are now 3.09 to 4.84 Å away and 4 F are now 4.21 to 4.47 Å away), and lies 2.0 Å off the site.", "At a charge of +2, DD-RSH-CAM leaves a force of 3.0 eV/Å, net of any in the perfect cell, on an atom, so that state might gain up to some tenths of an eV by relaxing.", "Each charge's spin was chosen at a k-point that splits degenerate levels, and in PBEsol unless another came close there, so a higher one may be the true one. At a charge of +2 and +3 it has moved so far that it is really an interstitial beside a vacancy. Only the nearest neighbours are listed, so longer bonds may be left out.", "In r²SCAN another spin lay about as low at a charge of +1. The hybrid wasn't run with that spin, so such a charge may be more stable than it seems here.", "In the study in r²SCAN, the last hole at a charge of +3 and +2 is bound hardly more deeply, if at all, than one that traps itself in the perfect crystal, which gains 1.56 eV with its self-interaction avoided. So it may belong or pass to the host, and those charges may not be stable. In our tests on seven alkali halides, DD-RSH-CAM's gap was within 0.45 eV of the measured one in five, and 0.8 and 1.3 eV too wide in the two fluorides. So this gap may be too wide, and levels may lie nearer one edge or both than is given.", "The remaining notes are on the crystal's structure and ground state.", "The crystal lies 20 meV per atom above another structure of this formula, a measured one (COD 9009004) in space group Fm-3m."]}, "run_times": {"this_property": ["Our DFT code, r²SCAN DFPT permittivity and Born charges with their ground state (12 atoms, 54 k-points, further k-points of its own for the field's response): 8 s on 16 vCPUs (AMD EPYC).", "Our DFT code, RPA@r²SCAN dielectric matrix at one q-point with its ground state (12 atoms, 2 k-points, 895 empty bands, 150 eV screening cutoff): 12 s on 16 vCPUs (AMD EPYC).", "Our DFT code, DD-RSH-CAM single point (12 atoms, 45 k-points): 35 s on 16 vCPUs (AMD EPYC).", "Our DFT code, r²SCAN single point (12 atoms, 54 k-points): 9 s on 4 vCPUs (AMD EPYC).", "Our DFT code, HSE06 single point (12 atoms, 45 k-points): 27 s on 16 vCPUs (AMD EPYC).", "Our DFT code, r²SCAN single point with band energies (12 atoms, 108 k-points, bands at 4 k-points): 12 s on 4 vCPUs (AMD EPYC).", "Our DFT code, r²SCAN DFPT Γ-point phonons, permittivity and Born charges with their ground state (12 atoms, 54 k-points, further k-points of its own for the field's response): 25 s on 16 vCPUs (AMD EPYC).", "pydefect, finite-size charge corrections, 29 runs: 1 to 4 s each on 4 vCPUs (AMD EPYC), summing to 70 s.", "Its runs, timed or not, include those on the perfect crystal, and the semilocal search for the defect's structures."]}}